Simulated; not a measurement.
{"material": "amorphous SiO₂/largely crystalline HfO₂ with an oxide layer of 75% Ti and 25% Eu", "family": "dipole layers between amorphous silica and largely crystalline hafnia", "design": {"dopant": "Eu", "codopant": "Ti", "share": 75}, "added_cations_1e14_per_cm2": {"Eu": 1.81, "Ti": 5.44}, "method": "Learned potentials made this structure. NEP89 quenched the two films, and PET-MAD relaxed them, and then, with every mass set to 25 u, melted the middle of the stack at 5000 K, held it at 3200 K for 4.5 ps, cooled it to 1400 K in 9 ps and then to 100 K, and relaxed it. r²SCAN in VASP at 420 eV (PAW, Γ point, dipole correction) then relaxed it for up to 12 steps, towards 0.12 eV/Å. Atoms tagged 0 stayed where the potentials put them, and those tagged 2 moved as one body. A threshold shift is the vacuum step of a blank, which is the same stack with a layer of HfO₂, less this stack's. The learned potential is poor for open 4f shells, so it melted Y in place of Eu, and only the DFT relaxation tells the two apart. There Eu is trivalent, with its 4f electrons held in the core, so their levels are left out of the gap. Our DFT code has no PAW file of Eu, Gd or Yb with 4f in the core, so VASP calculated these cells. The undoped ones are our DFT code's.", "check_against_measurements": "This method missed its check: for six elements, differences between mean shifts were 0.32 V off, where 0.25 was allowed and predicting no change gives 0.44. That supports a large change's direction, and not its size. The other quantities are unchecked. No measured shift was compared for Eu. Measured with Ti alone, in other stacks: about +0.25 V for 1 nm of its oxide (Maeng et al., Applied Physics Letters 96, 082905, 2010).", "limits": "There is no silicon channel, gate metal or fixed charge, and the layer was put at the interface by hand. The potentials have no explicit long-range electrostatics. PET-MAD's energies favour large dipoles more than r²SCAN's do, so it probably exaggerates differences between layers. The slab's free faces can set its gap. The melt's height is fixed by an assumed volume for each oxide, which the added thickness mostly repeats.", "note": "This is one small glass. Its step scatters from glass to glass by 0.6 to 1.2 V, depending on the layer, so only the mean of many is a prediction. A state's shares are of its weight inside VASP's PAW spheres, and another division would give other shares.", "zero_of_the_shifts": "The blank only adds HfO₂ to HfO₂, which should shift nothing, yet its vacuum step lies 0.26 ± 0.05 V from that of the stack with no layer, for an unknown cause. So the zero of these shifts is unsure by about that much, and those from the blank were mostly more negative than the measured ones. This layer's mean shift is negative from the blank and positive from the stack with no layer, so the calculation doesn't show which way it moves a threshold.", "threshold_shift_of_all_cells_V": {"mean": -0.197, "standard_error": 0.057, "cells": 125, "mean_from_the_stack_with_no_layer": 0.061}, "r2SCAN": {"vacuum_step_hafnia_less_silica_eV": -2.814, "slab_gap_eV": 2.291, "highest_filled_state_shares": {"O": 0.92, "Si": 0.0, "Hf": 0.0, "Ti": 0.01, "Eu": 0.07}, "lowest_empty_state_shares": {"O": 0.07, "Si": 0.0, "Hf": 0.06, "Ti": 0.87, "Eu": 0.0}, "threshold_shift_V": 0.428, "largest_force_left_eV_per_angstrom": 0.195, "dopants": {"Eu": {"effective_coordination_number": 4.23, "oxygen_bond_angstrom": 2.238, "share_of_its_oxygens_on_Si": 0.67, "share_of_its_oxygens_on_Hf": 0.11}, "Ti": {"effective_coordination_number": 4.33, "oxygen_bond_angstrom": 1.868, "share_of_its_oxygens_on_Si": 0.39, "share_of_its_oxygens_on_Hf": 0.43}}, "Si_O_Si_bridges": 40, "oxygens_on_one_Si": 16, "O_O_bonds": 0}, "structure_from_the_learned_potentials": {"cell_angstrom": [10.5, 10.5, 29.0], "elements": "O Si Si Si O O O Si O O O Si Si O Si O Si Si Si O Si O O Si O O O Si Si O O O O O Si O O Si O O Si O O O O Si O O Si O O O O Si O Si O O O Si Si O O Si O O O O O O O O Hf O O Hf O O O O Hf O O Hf Hf O Hf O O O Hf O Hf O O O O O Hf O Hf O O O Hf O O Hf O O Hf Hf O O Hf O O O O Hf Hf O O O O Hf O Hf O O Hf O O O Hf O O O Hf O Hf O O Hf O O Ti Ti Ti O Ti O Ti O O Eu O O O O Ti O O O Eu O O", "tags": "11100011111001000110111001011001110001011000001100101011000001110010000121212211121221122211111221212111221211112122221122111122221211222222112111111111111111111111111", "positions_angstrom": [[0.718, 2.296, 11.7], [2.341, 2.085, 11.8], [6.597, 7.056, 9.141], [1.159, 3.825, 5.959], [6.919, 7.622, 5.975], [6.469, 1.469, 6.196], [0.022, 4.258, 9.942], [10.067, 2.995, 10.816], [4.331, 0.23, 17.767], [7.748, 9.076, 12.763], [2.879, 1.407, 10.411], [8.874, 3.632, 6.285], [10.361, 4.846, 8.46], [3.516, 9.095, 13.79], [3.841, 4.795, 5.763], [1.033, 4.197, 7.546], [7.846, 0.888, 6.874], [7.778, 1.524, 9.849], [2.386, 0.186, 9.423], [4.77, 3.497, 5.364], [10.272, 6.854, 12.74], [9.716, 10.097, 11.264], [3.186, 6.144, 14.617], [8.081, 8.376, 6.859], [1.217, 0.791, 8.196], [9.034, 3.513, 11.935], [1.856, 8.238, 7.377], [6.25, 4.346, 10.278], [0.14, 9.07, 10.481], [8.982, 2.022, 6.578], [10.392, 9.069, 8.829], [2.348, 0.947, 12.993], [4.892, 0.895, 13.688], [6.004, 7.664, 10.478], [2.26, 1.358, 7.093], [3.602, 4.779, 7.362], [3.718, 9.927, 8.586], [8.363, 10.42, 12.171], [2.317, 4.683, 5.171], [7.346, 0.557, 11.048], [3.141, 10.202, 16.784], [7.567, 8.204, 8.418], [1.594, 2.268, 5.944], [10.159, 4.002, 5.333], [4.715, 6.122, 5.441], [6.066, 3.047, 6.247], [5.572, 6.707, 14.216], [6.943, 2.897, 10.033], [0.318, 7.854, 7.852], [0.245, 6.421, 8.626], [1.691, 9.626, 10.431], [8.157, 9.908, 6.318], [8.734, 6.168, 12.779], [4.162, 3.597, 8.305], [9.35, 1.954, 9.862], [3.455, 0.216, 13.925], [7.372, 3.883, 5.723], [3.384, 2.216, 7.906], [7.768, 0.681, 8.459], [3.17, 9.232, 7.21], [5.41, 7.195, 6.451], [2.929, 3.502, 12.262], [7.125, 5.526, 9.518], [10.049, 8.895, 15.231], [5.585, 6.609, 7.966], [2.811, 0.039, 6.317], [4.627, 4.141, 9.81], [9.612, 7.793, 6.732], [8.996, 4.578, 7.607], [4.389, 8.449, 6.519], [5.712, 3.369, 7.819], [0.008, 7.66, 11.313], [4.188, 10.479, 23.401], [4.242, 3.668, 14.805], [5.661, 10.48, 22.016], [3.198, 10.439, 19.717], [2.896, 8.737, 23.773], [8.181, 6.978, 21.821], [5.504, 8.788, 15.768], [6.568, 4.749, 16.187], [3.074, 3.425, 19.607], [8.184, 3.479, 21.822], [9.263, 4.376, 17.851], [4.188, 3.48, 23.403], [6.772, 5.232, 22.307], [3.035, 0.624, 15.476], [0.432, 5.33, 18.695], [5.656, 6.981, 22.013], [0.089, 1.729, 23.824], [0.089, 8.731, 23.826], [5.724, 1.713, 18.343], [8.761, 1.035, 13.244], [8.383, 3.606, 19.74], [7.015, 1.69, 20.134], [1.427, 3.476, 18.284], [2.935, 10.481, 21.815], [5.336, 8.728, 23.829], [1.763, 6.876, 18.282], [9.44, 3.479, 23.404], [6.932, 7.005, 18.082], [1.522, 5.234, 22.302], [4.246, 8.709, 19.644], [7.009, 3.385, 18.287], [0.917, 5.718, 12.888], [1.526, 1.732, 22.3], [0.404, 6.983, 22.011], [0.162, 10.329, 14.967], [6.776, 1.73, 22.309], [1.903, 10.492, 17.889], [9.752, 1.99, 16.66], [6.959, 8.754, 16.964], [8.167, 6.88, 19.734], [5.66, 3.481, 22.016], [6.95, 5.229, 20.09], [1.525, 8.732, 22.299], [0.409, 10.481, 22.01], [0.087, 5.231, 23.826], [5.334, 5.231, 23.829], [8.935, 3.865, 14.661], [5.723, 5.144, 18.15], [9.438, 6.98, 23.403], [8.186, 10.474, 21.823], [4.243, 5.392, 19.575], [9.517, 1.934, 19.583], [1.786, 5.156, 20.217], [8.308, 0.083, 19.711], [2.933, 3.482, 21.819], [9.443, 10.478, 23.402], [8.147, 5.232, 23.777], [8.149, 1.732, 23.778], [0.432, 1.579, 18.23], [2.893, 5.236, 23.772], [1.777, 1.641, 20.058], [4.316, 1.654, 19.899], [6.774, 8.73, 22.306], [2.929, 6.99, 21.817], [0.408, 3.482, 22.011], [2.897, 1.733, 23.772], [4.185, 6.982, 23.402], [5.337, 1.73, 23.829], [3.148, 7.08, 19.738], [1.696, 8.8, 20.099], [8.147, 8.73, 23.779], [8.152, 3.355, 16.393], [9.565, 5.222, 20.187], [6.481, 4.852, 11.845], [3.994, 7.854, 15.04], [8.012, 4.345, 13.045], [4.992, 5.313, 15.26], [7.071, 10.469, 18.108], [2.249, 4.649, 13.654], [9.823, 7.282, 18.716], [0.625, 8.542, 18.274], [1.347, 3.537, 14.569], [0.396, 8.364, 16.555], [6.743, 7.293, 12.406], [3.061, 8.637, 16.465], [8.508, 8.792, 15.815], [6.703, 3.16, 13.746], [4.539, 6.114, 16.84], [5.502, 2.329, 14.655], [4.479, 3.374, 18.082], [7.522, 8.745, 20.174], [10.315, 7.865, 14.009], [10.404, 1.812, 14.283], [10.004, 10.091, 18.711], [6.431, 1.967, 16.27]]}, "structure_after_r2SCAN": {"cell_angstrom": [10.5, 10.5, 29.0], "elements": "O Si Si Si O O O Si O O O Si Si O Si O Si Si Si O Si O O Si O O O Si Si O O O O O Si O O Si O O Si O O O O Si O O Si O O O O Si O Si O O O Si Si O O Si O O O O O O O O Hf O O Hf O O O O Hf O O Hf Hf O Hf O O O Hf O Hf O O O O O Hf O Hf O O O Hf O O Hf O O Hf Hf O O Hf O O O O Hf Hf O O O O Hf O Hf O O Hf O O O Hf O O O Hf O Hf O O Hf O O Ti Ti Ti O Ti O Ti O O Eu O O O O Ti O O O Eu O O", "tags": "11100011111001000110111001011001110001011000001100101011000001110010000121212211121221122211111221212111221211112122221122111122221211222222112111111111111111111111111", "positions_angstrom": [[0.728, 2.264, 11.636], [2.341, 2.037, 11.738], [6.549, 7.106, 9.145], [1.159, 3.825, 5.959], [6.919, 7.622, 5.975], [6.469, 1.469, 6.196], [-0.01, 4.269, 9.953], [10.057, 2.982, 10.794], [4.196, 0.0, 17.653], [7.741, 9.004, 12.694], [2.906, 1.38, 10.374], [8.874, 3.632, 6.285], [10.361, 4.846, 8.46], [3.498, 8.984, 13.597], [3.841, 4.795, 5.763], [1.033, 4.197, 7.546], [7.846, 0.888, 6.874], [7.772, 1.525, 9.832], [2.388, 0.16, 9.402], [4.77, 3.497, 5.364], [10.239, 6.782, 12.606], [9.73, 10.088, 11.286], [3.163, 6.032, 14.456], [8.081, 8.376, 6.859], [1.217, 0.791, 8.196], [9.045, 3.406, 11.971], [1.856, 8.238, 7.377], [6.22, 4.321, 10.322], [0.141, 9.068, 10.464], [8.982, 2.022, 6.578], [10.392, 9.069, 8.829], [2.291, 0.883, 12.923], [4.862, 0.793, 13.46], [5.876, 7.778, 10.417], [2.26, 1.358, 7.093], [3.602, 4.779, 7.362], [3.718, 9.927, 8.586], [8.342, 10.374, 12.15], [2.317, 4.683, 5.171], [7.351, 0.566, 11.045], [3.03, 10.028, 16.617], [7.567, 8.204, 8.418], [1.594, 2.268, 5.944], [10.159, 4.002, 5.333], [4.715, 6.122, 5.441], [6.066, 3.047, 6.247], [5.554, 6.614, 14.216], [6.957, 2.91, 10.017], [0.318, 7.854, 7.852], [0.245, 6.421, 8.626], [1.69, 9.619, 10.432], [8.157, 9.908, 6.318], [8.715, 6.095, 12.649], [4.162, 3.597, 8.305], [9.347, 1.945, 9.837], [3.441, 0.099, 13.762], [7.372, 3.883, 5.723], [3.384, 2.216, 7.906], [7.768, 0.681, 8.459], [3.17, 9.232, 7.21], [5.41, 7.195, 6.451], [2.944, 3.442, 12.204], [7.061, 5.602, 9.676], [10.001, 8.752, 15.128], [5.585, 6.609, 7.966], [2.811, 0.039, 6.317], [4.617, 4.127, 9.821], [9.612, 7.793, 6.732], [8.996, 4.578, 7.607], [4.389, 8.449, 6.519], [5.712, 3.369, 7.819], [-0.019, 7.629, 11.227], [4.053, 10.218, 23.196], [4.231, 3.508, 14.691], [5.525, 10.219, 21.811], [3.058, 10.205, 19.54], [2.76, 8.475, 23.568], [8.045, 6.717, 21.617], [5.404, 8.716, 15.654], [6.474, 4.61, 16.132], [2.926, 3.18, 19.433], [8.049, 3.218, 21.618], [9.102, 4.161, 17.685], [4.053, 3.218, 23.199], [6.637, 4.971, 22.103], [3.056, 0.489, 15.327], [0.282, 5.076, 18.493], [5.52, 6.719, 21.809], [-0.046, 1.468, 23.619], [-0.047, 8.469, 23.622], [5.594, 1.469, 18.212], [8.703, 0.937, 13.29], [8.27, 3.364, 19.535], [6.87, 1.422, 19.963], [1.28, 3.207, 18.126], [2.8, 10.219, 21.61], [5.201, 8.467, 23.624], [1.629, 6.617, 18.112], [9.305, 3.218, 23.199], [6.817, 6.796, 17.917], [1.386, 4.973, 22.097], [4.078, 8.462, 19.49], [6.888, 3.119, 18.106], [0.87, 5.632, 12.732], [1.39, 1.47, 22.096], [0.269, 6.721, 21.806], [0.195, 10.168, 14.952], [6.64, 1.468, 22.104], [1.774, 10.296, 17.702], [9.599, 1.817, 16.507], [6.886, 8.536, 16.795], [8.038, 6.633, 19.54], [5.525, 3.219, 21.812], [6.827, 4.974, 19.903], [1.389, 8.471, 22.095], [0.274, 10.22, 21.806], [-0.048, 4.97, 23.622], [5.198, 4.97, 23.625], [9.006, 3.976, 14.661], [5.601, 4.885, 18.041], [9.303, 6.719, 23.199], [8.051, 10.212, 21.618], [4.109, 5.14, 19.457], [9.356, 1.674, 19.393], [1.642, 4.904, 20.022], [8.176, -0.164, 19.531], [2.798, 3.221, 21.615], [9.308, 10.216, 23.198], [8.011, 4.971, 23.572], [8.014, 1.471, 23.574], [0.272, 1.333, 18.054], [2.758, 4.974, 23.568], [1.622, 1.378, 19.891], [4.16, 1.414, 19.747], [6.638, 8.469, 22.102], [2.793, 6.728, 21.613], [0.272, 3.221, 21.806], [2.761, 1.471, 23.568], [4.05, 6.72, 23.197], [5.202, 1.468, 23.625], [3.016, 6.812, 19.547], [1.556, 8.546, 19.922], [8.011, 8.468, 23.575], [7.973, 3.155, 16.139], [9.446, 4.96, 20.007], [6.429, 4.685, 11.936], [3.946, 7.741, 14.879], [8.049, 4.307, 13.073], [4.911, 5.176, 15.185], [6.95, 10.225, 17.942], [2.199, 4.601, 13.532], [9.699, 7.035, 18.574], [0.503, 8.294, 18.142], [1.35, 3.517, 14.542], [0.291, 8.099, 16.418], [6.671, 7.228, 12.316], [2.938, 8.471, 16.27], [8.444, 8.663, 15.673], [6.874, 3.047, 14.004], [4.395, 5.891, 16.787], [5.453, 2.16, 14.548], [4.363, 3.144, 17.962], [7.404, 8.492, 19.996], [10.285, 7.772, 13.882], [10.478, 1.685, 14.19], [9.872, 9.848, 18.549], [6.232, 1.717, 16.178]]}, "run_times": ["melt and quench of 2 cells with the learned potential PET-MAD, 64 runs (167 atoms): 2,162 to 5,588 s each on 4 vCPUs (AMD EPYC, Intel Xeon).", "r²SCAN relaxation in VASP, 128 runs (167 atoms): 905 to 18,581 s each on 16 vCPUs (AMD EPYC, Intel Xeon).", "HSE06 single point in VASP, 4 runs (167 atoms): 1,545 to 2,309 s each on 16 vCPUs (AMD EPYC)."]}